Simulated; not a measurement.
{"formula": "BaYb2Se4", "space_group": "Pnma", "property": "relaxed structure and formation energy", "method": {"name": "r²SCAN+rVV10", "program": "our DFT code", "known_error": "On compounds with a large volume per atom in our tests, it missed measured formation enthalpies by 0.06 eV per atom and volumes by 1.7% on average. Its competing phases and elements may have used any of our builds. Put on one zero, their energies agreed within 0.13 meV per atom in nine of ten, but about one magnetic run in fifty ended in another state."}, "notes": ["The values with spin–orbit coupling rest on a further run, with no atom moved and the spins started along c. All the others leave it out. In our tests on six compounds, our DFT code and VASP differed by 0.01 eV per atom on average in the coupling's effect on the formation energy.", "The hull is built from a list of measured and predicted phases of these elements, in the same method. Most of those were relaxed by a learned potential and then loosely by DFT, which in a few left the potential's cell as it was.", "The states at the Fermi level are averaged over about 0.1 eV.", "A label such as Yb1 counts that element's sites, in the structure's order.", "The formation energy is relative to bcc Ba, fcc Yb and trigonal Se.", "r²SCAN binds trivalent Yb too weakly, by about 0.6 eV for each Yb atom beyond its usual error, and divalent YbCl₂ by 0.4, in our tests against measurement. It also puts Yb's filled 4f levels too high, which narrows the gap of a compound of divalent Yb or closes it.", "r²SCAN+rVV10 can give a metal moments that are too large, or that the real one lacks, and can choose the wrong order."], "caution": "Some of these results are doubtful; see the notes after them.", "structure": {"cell": {"a": 12.506, "b": 4.178, "c": 15.019}, "sites": [["Ba", "4c", 0.2404, 0.25, 0.165], ["Yb", "4c", 0.0815, 0.25, 0.9001], ["Yb", "4c", 0.0644, 0.25, 0.3909], ["Se", "4c", 0.0848, 0.25, 0.5768], ["Se", "4c", 0.3749, 0.25, 0.5238], ["Se", "4c", 0.2945, 0.25, 0.8354], ["Se", "4c", 0.4752, 0.25, 0.2838]], "relaxed_in": "r²SCAN+rVV10", "before_relaxation": {"source": "a calculated one from the Materials Project", "space_group": "Pnma", "cell": {"a": 10.713, "b": 4.616, "c": 16.881}, "sites": [["Ba", "4c", 0.228, 0.25, 0.18], ["Yb", "4c", 0.0903, 0.25, 0.9181], ["Yb", "4c", 0.1167, 0.25, 0.4299], ["Se", "4c", 0.0617, 0.25, 0.6039], ["Se", "4c", 0.3272, 0.25, 0.5365], ["Se", "4c", 0.3423, 0.25, 0.8363], ["Se", "4c", 0.4307, 0.25, 0.3201]]}}, "values": {"formation_energy_eV_per_atom": -2.07, "energy_above_hull_meV_per_atom": 5, "cohesive_energy_eV_per_atom": 4.57, "band_gap_eV": 0.0, "states_at_fermi_level_per_eV_per_atom": 0.94, "unenhanced_sommerfeld_coefficient_mJ_per_K2_per_mol_of_atoms": 2.22, "density_g_per_cm3": 6.77, "volume_Å3_per_atom": 28.03, "magnetic_order": "antiferromagnetic", "kind_of_order_is_decided_in_this_method": false, "net_moment_μB_per_formula_unit": 0.0, "formation_energy_with_spin_orbit_eV_per_atom": -2.094, "band_gap_with_spin_orbit_eV": 0.0, "states_at_fermi_level_with_spin_orbit_per_eV_per_atom": 1.05, "dimensions_of_bonding": 3, "is_polar": false, "nearest_neighbours_Å": {"Yb–Se": 2.8, "Ba–Se": 3.3}, "neighbours": {"Ba": "8 Se at 3.30 to 3.44 Å", "Yb1 and Yb2": "6 Se at 2.80 to 2.86 Å [YbSe₆ octahedron, angles 84 to 104°]", "Se1, Se2, Se3 and Se4": "3 Yb at 2.80 to 2.86 Å and 2 Ba at 3.30 to 3.44 Å"}, "lowest_mixture_of_other_formulas": [{"formula": "Yb3Se4", "space_group": "C2/m", "share_of_atoms": 0.667, "formation_energy_eV_per_atom": -2.077, "structure_is_by_analogy": true}, {"formula": "BaSe", "space_group": "Fm-3m", "share_of_atoms": 0.238, "formation_energy_eV_per_atom": -2.395, "structure_is_from": "the Materials Project"}, {"formula": "BaSe3", "space_group": "P-42_1m", "share_of_atoms": 0.095, "formation_energy_eV_per_atom": -1.266, "structure_is_from": "the Materials Project"}], "energy_above_that_mixture_meV_per_atom": 5}, "measured": ["Measured at 100 K: a = 12.580 Å, b = 4.115 Å and c = 14.860 Å (Bugaris and Ibers, Acta Crystallographica C, 2009; COD 2017318). The relaxed volume is 2.0% larger. In the measured cell, the relaxed fractional coordinates put every atom within 0.07 Å of its measured place.", "Measured: density 6.86 g/cm³ (CaFe2O4 type, X-ray).", "Measured: density 6.83 g/cm³ (CaFe2O4 type, pycnometric).", "Measured: volume 27.47 Å³/atom (100 K, diffraction)."], "notes_on_the_results": {"notes": ["DFT reaches this structure both by itself and after a learned potential has taken the relaxation's first steps. No distortion of lower symmetry was looked for, except any that an order of spins or orbitals brings, so the crystal may be unstable against one.", "The crystal's relaxation moved far from the starting structure.", "Through its 8 Se, Ba shares faces with 2 Ba and 2 Yb, edges with 5 Yb, and corners with 2 Ba and 8 Yb. Through its 6 Se, Yb1 shares edges with 5 Ba and 4 Yb, and corners with 2 Ba and 4 Yb (Yb–Se–Yb 119 to 132°). Through its 6 Se, Yb2 shares faces with 2 Ba, edges with 4 Yb, and corners with 6 Ba and 4 Yb (Yb–Se–Yb 119 to 132°).", "The magnetic order is undecided, since the lowest states are too close to rank with confidence.", "With an open 4f shell on Yb, the crystal may really have a gap: in our tests r²SCAN left none in NaYbS₂, to which HSE06 gave 2.2 eV."]}, "run_times": {"relaxation_and_ground_state": ["The learned potential PET-MAD, first guess at the structure, which DFT may not use (28 atoms): 17 s on 4 vCPUs (AMD EPYC).", "Our DFT code, r²SCAN+rVV10 single point, 54 runs: from 19 s (28 atoms, 60 k-points, light settings) to 3.5 min (28 atoms, 108 k-points, spin-polarised) on 16 vCPUs (AMD EPYC), summing to 75 min.", "Our DFT code, r²SCAN+rVV10 relaxation, 4 runs (28 atoms, spin-polarised): from 43 s (24 k-points, 2 steps) to 3.0 min (48 k-points, 12 steps) on 16 vCPUs (AMD EPYC), summing to 7.1 min.", "Our DFT code, r²SCAN+rVV10 single point with band energies (28 atoms, 108 k-points, bands at 87 k-points, spin-polarised): 5.0 min on 16 vCPUs (AMD EPYC).", "Our DFT code, r²SCAN+rVV10 single point with density of states (28 atoms, 24 k-points, 192-point k-mesh for the density of states, spin-polarised): 2.2 min on 16 vCPUs (AMD EPYC).", "Our DFT code, r²SCAN+rVV10+SOC single point with density of states (28 atoms, 24 k-points, 192-point k-mesh for the density of states): 9.1 min on 16 vCPUs (AMD EPYC).", "Together these used 26 vCPU-hours."]}}